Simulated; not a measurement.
{"formula": "CsInSnBr4", "space_group": "I4mm", "property": "Bader charges", "method": {"name": "r²SCAN+rVV10, with Bader's analysis of the density", "program": "our DFT code", "known_error": "In our tests on over 100 crystals, our DFT code's and VASP's mean charges of an element differed by 0.01 e in the median, and by about 0.3 e at most, in perchlorates, where our DFT code's match a calculation with all the electrons."}, "notes": ["Sites are numbered by element in the order of the structure's list, and are given only where an element's atoms differ by 0.05 e or more.", "A Bader charge is not an oxidation state: in a salt it's usually smaller, and in an alloy it also counts how the atoms share the space.", "Our own script averages the atoms' charges, and gives any maximum of the density on a bond between two like atoms of a non-metal or metalloid to those atoms.", "The values leave out spin–orbit coupling.", "The remaining notes are on the crystal's structure and ground state.", "The gap of a halide in r²SCAN+rVV10 is typically 25 to 35% too narrow, by our tests.", "With spin–orbit coupling a gap in r²SCAN+rVV10 is usually too narrow, so it needn't be nearer the real one than the gap without."], "values": {"mean_charges_e": {"Cs": 0.86, "In": 0.76, "Sn": 1.17, "Br": -0.7}, "charges_of_unlike_sites_e": {"Br1": -0.74, "Br2": -0.69, "Br3": -0.68}, "mean_basin_volumes_Å3": {"Cs": 41.1, "In": 37.5, "Sn": 22.3, "Br": 42.1}}, "structure": {"cell": {"a": 5.73, "c": 17.138}, "sites": [["Cs", "2a", 0, 0, 0], ["In", "2a", 0, 0, 0.2802], ["Sn", "2a", 0, 0, 0.6387], ["Br", "2a", 0, 0, 0.4484], ["Br", "2a", 0, 0, 0.7987], ["Br", "4b", 0, 0.5, 0.1392]], "relaxed_in": "r²SCAN+rVV10", "starting_structure": "a calculated one from the Alexandria database"}, "ground_state": {"method": "r²SCAN+rVV10", "program": "our DFT code", "energy_above_hull_meV_per_atom": 113, "magnetic_order": "none"}, "notes_on_the_results": {"notes": ["The basins leave out 4% of the cell, where the density is under 0.001 electrons per bohr³."]}, "run_times": {"this_property": ["Our DFT code, r²SCAN+rVV10 single point with Bader charges (7 atoms, 147 k-points): 25 s on 4 vCPUs (Intel Xeon)."]}}